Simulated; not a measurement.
{"formula": "LiRhF6", "space_group": "R-3", "property": "Bader charges", "method": {"name": "r²SCAN, with Bader's analysis of the density", "program": "our DFT code", "known_error": "In our tests on over 100 crystals, our DFT code's and VASP's mean charges of an element differed by 0.01 e in the median, and by about 0.3 e at most, in perchlorates, where our DFT code's match a calculation with all the electrons."}, "notes": ["A Bader charge is not an oxidation state: in a salt it's usually smaller, and in an alloy it also counts how the atoms share the space.", "Our own script averages the atoms' charges, and gives any maximum of the density on a bond between two like atoms of a non-metal or metalloid to those atoms.", "The remaining notes are on the crystal's structure and ground state.", "r²SCAN can choose the wrong magnetic order, or give one to a crystal that really has none."], "caution": "The crystal's structure or ground state is in some doubt; see the notes after the results.", "values": {"mean_charges_e": {"Li": 0.93, "Rh": 2.31, "F": -0.54}, "mean_basin_volumes_Å3": {"Li": 3.0, "Rh": 9.5, "F": 13.9}}, "structure": {"cell": {"a": 4.96, "c": 13.51}, "sites": [["Li", "3a", 0, 0, 0], ["Rh", "3b", 0, 0, 0.5], ["F", "18f", 0.0154, 0.3741, 0.2472]], "relaxed_in": "r²SCAN", "starting_structure": "a measured one from the Crystallography Open Database"}, "ground_state": {"method": "r²SCAN", "program": "our DFT code", "energy_above_hull_meV_per_atom": 0, "magnetic_order": "antiferromagnetic"}, "notes_on_the_results": {"notes": ["The remaining notes are on the crystal's structure and ground state.", "In its magnetic order, a distortion strains the crystal by up to 0.8% and shifts atoms by up to 0.02 Å, which is averaged out in the structure that is given.", "Without a U, the gap in r²SCAN of a compound with moments on an open d shell can be several times too narrow.", "The ground state leaves out spin–orbit coupling, which is strong on Rh, and can change or remove the moments, and with them the order and any gap."]}, "run_times": {"this_property": ["Our DFT code, r²SCAN single point with Bader charges (16 atoms, 256 k-points, spin-polarised): 25 s on 16 vCPUs (AMD EPYC)."]}}